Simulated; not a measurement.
{"formula": "YbCu4Ga8", "space_group": "I4/mmm", "property": "plasma frequency and Fermi velocity", "method": {"name": "r²SCAN", "program": "The DFT code and BoltzTraP2 26.3.1", "known_error": "In our tests on 28 metals, its plasma frequencies missed the measured ones by 13% in the median and were mostly too high, most of all in the magnets Fe and FeSn, at 1.7 and 2.6 times the measured."}, "notes": ["BoltzTraP2 interpolated the bands from 1765 irreducible k-points. The sums over the Fermi surface are at 300 K, without spin–orbit coupling. The plasma frequency is Drude's, unscreened. All electrons are taken to have one mean free path λ, which isn't calculated. Correlations that make electrons heavier are left out.", "The remaining notes are on the crystal's structure and ground state.", "r²SCAN binds trivalent Yb too weakly, by about 0.6 eV for each Yb atom beyond its usual error, and divalent YbCl₂ by 0.4, in our tests against measurement. It also puts Yb's filled 4f levels too high, which narrows the gap of a compound of divalent Yb or closes it."], "caution": "The crystal's structure or ground state is in some doubt; see the notes after the results.", "values": {"plasma_frequency_eV": 5.25, "rms_fermi_velocity_1e5_m_per_s": 7.72, "resistivity_times_mean_free_path_1e-16_ohm_m2": 14.7, "lowest_plasma_frequency_eV": 5.19, "highest_plasma_frequency_eV": 5.38, "resistivity_times_mean_free_path_along_best_axis_1e-16_ohm_m2": 13.8, "resistivity_times_mean_free_path_along_worst_axis_1e-16_ohm_m2": 15.1}, "structure": {"cell": {"a": 8.727, "c": 5.172}, "sites": [["Yb", "2a", 0, 0, 0], ["Cu", "8f", 0.25, 0.25, 0.25], ["Ga", "8i", 0.3454, 0, 0], ["Ga", "8j", 0.2823, 0.5, 0]], "relaxed_in": "r²SCAN", "starting_structure": "a calculated one from the Materials Project"}, "ground_state": {"method": "r²SCAN", "program": "dft", "energy_above_hull_meV_per_atom": 40, "magnetic_order": "none"}, "notes_on_the_results": {"notes": ["The plasma frequency is 5.19 eV in the ab plane and 5.38 along c, with a root mean square of 5.25. On their own k-mesh, these sums have 0.27 states per eV and atom at the Fermi level.", "The resistivity times λ is 15.1 × 10⁻¹⁶ Ω m² in the ab plane and 13.8 along c, with a harmonic mean of 14.7.", "The remaining notes are on the crystal's structure and ground state.", "Learned potentials relaxed some other structures of this formula and put them higher, and DFT didn't calculate them, so one may still be lower.", "Spin–orbit coupling takes the ground state's density of states at the Fermi level from 0.28 to 0.34 per eV per atom."]}, "run_times": {"this_property": ["r²SCAN single point with band energies (13 atoms, 256 k-points, bands at 46 k-points): 47 s on 4 vCPUs (AMD EPYC).", "r²SCAN single point with band energies, 9 runs (13 atoms, 256 k-points): from 20 s (bands at 120 k-points) to 65 s (bands at 882 k-points) on 16 vCPUs (AMD EPYC), summing to 6.2 min.", "BoltzTraP2, band interpolation and Boltzmann transport, 5 runs (13 atoms, 7 bands): from 11 s (120 irreducible k-points) to 42 s (1,765 irreducible k-points) on 4 vCPUs (Intel Xeon), summing to 99 s.", "Together these used 1.8 vCPU-hours."]}}